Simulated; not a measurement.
{"formula": "KVF3", "space_group": "Pm-3m", "property": "effective masses", "method": {"name": "r²SCAN+U without spin–orbit coupling or phonons, as the bare bands' conductivity masses, averaged over each edge's carriers at 300 K", "program": "The DFT code and BoltzTraP2 26.3.1"}, "notes": ["The distance to the next band is the least at one k-point, among the states within 0.1 eV of the edge.", "The moments are held in their order, which a real crystal may have lost at 300 K. Another order, even of nearly the same energy, can halve or double a heavy mass.", "These masses can depend strongly on the U, and with the same U two codes differed by a quarter in one of our tests. Real carriers in such a crystal may hop as small polarons, which are left out.", "The remaining notes are on the crystal's structure and ground state.", "In our tests on five chlorides and bromides, the gap in r²SCAN with a U was up to 1.5 eV too narrow. We have tested no fluoride, whose gap may be several eV too narrow.", "r²SCAN+U can choose the wrong magnetic order, or give one to a crystal that really has none."], "caution": "Some of these results are doubtful; see the notes after them.", "structure": {"cell": {"a": 4.138}, "sites": [["K", "1a", 0, 0, 0], ["V", "1b", 0.5, 0.5, 0.5], ["F", "3c", 0, 0.5, 0.5]], "relaxed_in": "r²SCAN+U (U = 1 eV on V)", "starting_structure": "a measured one from the Crystallography Open Database"}, "values": {"electron_mass_mₑ": 0.54, "electron_density_of_states_mass_mₑ": 0.54, "effective_density_of_conduction_states_at_300_K_per_cm3": 9.9e+18, "distance_to_the_next_conduction_band_of_its_spin_eV": 0.9, "hole_mass_mₑ": 19, "hole_density_of_states_mass_mₑ": 44, "effective_density_of_valence_states_at_300_K_per_cm3": 7.3e+21, "distance_to_the_next_valence_band_of_its_spin_eV": 0.0}, "ground_state": {"method": "r²SCAN+U", "program": "dft", "energy_above_hull_meV_per_atom": 0, "magnetic_order": "antiferromagnetic"}, "notes_on_the_results": {"notes": ["Two bands of one spin meet at the valence top.", "The magnetic cell is twice as large as the crystal's primitive cell. That folds the bands, so the next band can be the same one, brought from another wavevector."], "on_the_method": {"known_error": "We have no test on magnets or on bands as narrow as its holes', whose masses depend strongly on the functional and the U, and whose real carriers often hop as small polarons."}}, "run_times": {"this_property": ["r²SCAN+U single point with band energies, 3 runs (10 atoms, 7×7×7 k-mesh, spin-polarised): from 8 s (bands at 1 k-point) to 13 s (bands at 31 k-points) on 4 vCPUs (AMD EPYC), summing to 31 s.", "r²SCAN+U single point with band energies, 3 runs (10 atoms, 7×7×7 k-mesh, spin-polarised): from 8 s (bands at 102 k-points) to 18 s (bands at 320 k-points) on 16 vCPUs (AMD EPYC), summing to 39 s.", "BoltzTraP2, band interpolation and Boltzmann transport (10 atoms, 8 bands, 113 irreducible k-points): 6 s on 4 vCPUs (AMD EPYC).", "Together these used 13 vCPU-minutes."]}}